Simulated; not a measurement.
{"formula": "SnF3", "space_group": "Fm-3m", "property": "point defect", "of": {"defect": "Sn vacancy", "site_is_one_of": [["Sn", "4a", 0, 0, 0], ["Sn", "4b", 0.5, 0.5, 0.5]]}, "method": {"name": "r²SCAN supercell at one k-point, searched from several starting structures in PBEsol, corrected for its size, and set against HSE06's band edges", "program": "VASP 6.6.1, with our DFT code for the band edges and the permittivity, and pydefect 0.10.1 for the correction"}, "notes": ["Charges from +2 to −2 were calculated, in a supercell of 48 atoms whose images lie 10.7 Å apart. There, at one mean-value k-point, away from Γ, VASP relaxed ten defect structures with PBEsol, and then, with r²SCAN, the best at each charge that the defect held. A relaxation stops, often at its first step in the second functional, once it is predicted to gain under 4 meV more in the first or 8 meV in the second, and that gain is counted. One that runs out of steps may have up to 50 meV left. The size correction (after Kumagai and Oba) uses a static permittivity of 8.9.", "The remaining notes are on the crystal's structure and ground state.", "A real form can lie above another if it is made at high pressure or temperature. DFT can also misrank two forms, as r²SCAN puts rutile above anatase, and hcp Co above bcc.", "The gap of a halide in r²SCAN is typically 25 to 35% too narrow, by our tests."], "caution": "Some of these results are doubtful; see the notes after them.", "structure": {"cell": {"a": 8.703}, "sites": [["Sn", "4a", 0, 0, 0], ["Sn", "4b", 0.5, 0.5, 0.5], ["F", "24e", 0.2273, 0, 0]], "relaxed_in": "r²SCAN", "starting_structure": "a calculated one from the Materials Project"}, "values": {"stable_charges": null, "transition_levels": null, "formation_energy_with_fermi_level_at_valence_band_top_eV": null, "formation_energy_with_fermi_level_in_mid_gap_eV": null}, "ground_state": {"method": "r²SCAN", "program": "our DFT code", "energy_above_hull_meV_per_atom": 36, "magnetic_order": "none"}, "notes_on_the_results": {"notes": ["The band edges are HSE06's, by our DFT code, 4.1 eV apart. Aligned by the mean electrostatic potential, HSE06's valence-band top lies 0.49 eV below r²SCAN's, and its conduction-band bottom 0.26 eV above r²SCAN's, whose gap is 3.39 eV with the supercell's settings. These values leave out spin–orbit coupling, which hardly changes the ground state's gap. Unless it is said below, a deep level stays put while those edges move, so its depth changes by that edge's shift.", "The defect's levels aren't settled, since at a charge of +2, 0 and −2 the whole cell rearranged. Started from the same rearrangement, the perfect supercell gains nothing that matters in PBEsol, so the rearrangement is the defect's own, and reaches too far for this cell.", "These further numbers aren't settled. States at a charge of +2, 0 and −2 aren't counted, since the whole cell rearranged. If they are counted, then by r²SCAN's own states, at +2, 0 and −2, (+2/−2) lies 1.75 eV above the valence-band top, and the uncounted state at a charge of 0 misses being stable by 0.30 eV. The formation energy in mid-gap is then 1.70 eV, under the conditions of growth that favour the defect most.", "The remaining notes are on the crystal's structure and ground state.", "The crystal lies 36 meV per atom above another structure of this formula, one built by analogy with a form of SnGeF₆, in space group C2/c."], "on_the_method": {"known_error": "This sort of defect wasn't checked systematically, but donors' levels deeper than 0.1 eV were 0.4 eV from measured ones on average, and anion vacancies' 0.6 eV; formation energies were 0.5 eV off for Schottky and Frenkel pairs, nearly all in halides, and a like calculation of neutral oxygen vacancies was 0.8 eV off."}}, "run_times": {"this_property": ["Our DFT code, HSE06 single point with band energies, 2 runs (8 atoms, 3×3×3 k-mesh, bands at 2 k-points): 10 to 11 s each on 16 vCPUs (AMD EPYC).", "Our DFT code, r²SCAN single point with band energies (8 atoms, 5×5×5 k-mesh, bands at 4 k-points): 4 s on 4 vCPUs (Intel Xeon).", "Our DFT code, r²SCAN DFPT Γ-point phonons, permittivity and Born charges with their ground state (8 atoms, 4×4×4 k-mesh, further k-points of its own for the field's response): 21 s on 4 vCPUs (AMD EPYC).", "pydefect, finite-size charge corrections, 9 runs: 2 to 3 s each on 4 vCPUs (AMD EPYC), summing to 25 s.", "Its runs, timed or not, include those on the perfect crystal, and any on an element, but not those behind its hull of competing phases."]}}